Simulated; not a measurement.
{"material": "amorphous SiO₂/largely crystalline HfO₂ with an oxide layer of 75% V and 25% Mg", "family": "dipole layers between amorphous silica and largely crystalline hafnia", "design": {"dopant": "Mg", "codopant": "V", "share": 75}, "added_cations_1e14_per_cm2": {"Mg": 1.81, "V": 5.44}, "method": "Learned potentials made this structure. NEP89 quenched the two films, and PET-MAD relaxed them, and then, with every mass set to 25 u, melted the middle of the stack at 5000 K, held it at 3200 K for 4.5 ps, cooled it to 1400 K in 9 ps and then to 100 K, and relaxed it. r²SCAN at 500 eV (PAW, Γ point, dipole correction) then relaxed it for up to 12 steps, towards 0.12 eV/Å. Atoms tagged 0 stayed where the potentials put them, and those tagged 2 moved as one body. The undoped stacks' and crystalline oxides' values were calculated beforehand in the DFT code, with the same PAW files. A threshold shift is the vacuum step of a blank, which is the same stack with a layer of HfO₂, less this stack's.", "check_against_measurements": "This method missed its check: for six elements, differences between mean shifts were 0.32 V off, where 0.25 was allowed and predicting no change gives 0.44. That supports a large change's direction, and not its size. The other quantities are unchecked. No measured shift was compared for V.", "limits": "There is no silicon channel, gate metal or fixed charge, and the layer was put at the interface by hand. The potentials have no explicit long-range electrostatics. PET-MAD's energies favour large dipoles more than r²SCAN's do, so it probably exaggerates differences between layers. The slab's free faces can set its gap. The melt's height is fixed by an assumed volume for each oxide, which the added thickness mostly repeats.", "note": "This is one small glass. Its step scatters from glass to glass by 0.6 to 1.2 V, depending on the layer, so only the mean of many is a prediction. A state's shares are as the DFT code divides it among the atoms, and another division would give other shares.", "zero_of_the_shifts": "The blank only adds HfO₂ to HfO₂, which should shift nothing, yet its vacuum step lies 0.26 ± 0.05 V from that of the stack with no layer, for an unknown cause. So the zero of these shifts is unsure by about that much, and those from the blank were mostly more negative than the measured ones. This layer's mean shift is negative from the blank and positive from the stack with no layer, so the calculation doesn't show which way it moves a threshold.", "threshold_shift_of_all_cells_V": {"mean": -0.154, "standard_error": 0.07, "cells": 122, "mean_from_the_stack_with_no_layer": 0.121}, "r2SCAN": {"vacuum_step_hafnia_less_silica_eV": -1.657, "slab_gap_eV": 2.181, "highest_filled_state_shares": {"O": 0.93, "Si": 0.0, "Hf": 0.04, "V": 0.01, "Mg": 0.01}, "lowest_empty_state_shares": {"O": 0.26, "Si": 0.0, "Hf": 0.03, "V": 0.71, "Mg": 0.0}, "threshold_shift_V": -0.172, "largest_force_left_eV_per_angstrom": 0.03, "dopants": {"Mg": {"effective_coordination_number": 4.92, "oxygen_bond_angstrom": 2.039, "share_of_its_oxygens_on_Si": 0.36, "share_of_its_oxygens_on_Hf": 0.82}, "V": {"effective_coordination_number": 4.08, "oxygen_bond_angstrom": 1.726, "share_of_its_oxygens_on_Si": 0.2, "share_of_its_oxygens_on_Hf": 0.72}}, "Si_O_Si_bridges": 43, "oxygens_on_one_Si": 10, "O_O_bonds": 0}, "structure_from_the_learned_potentials": {"cell_angstrom": [10.5, 10.5, 30.0], "elements": "O O Si O O Si O O O O Si Si O Si O O Si Si Si O Si O O O Si Si O O O O Si Si O O O O Si O O O O O Si O Si Si O Si O O O O Si O O O O O O O O Si O Si Si Si O O Si O O O O O Hf O O O O O O Hf Hf Hf Hf O Hf Hf O O O O O O O Hf O Hf O O O O O O Hf O Hf Hf O O Hf O Hf O O O O O Hf Hf Hf O O Hf O O O Hf O O O Hf Hf O O Hf O O O O Hf Hf O O O V O O O O O O O V O O O O O V O Mg V O V O Mg O V", "tags": "1001110011011110011100101001010001101000000101000011000101100111111101012112212121111221111122222121122112221122212211111111222211122122121122221111111111111111111111111", "positions_angstrom": [[9.241, 9.098, 13.309], [4.109, 6.675, 7.624], [1.584, 4.051, 8.147], [7.45, 2.813, 12.033], [5.805, 7.073, 11.028], [1.406, 0.055, 11.297], [2.352, 7.379, 5.871], [8.678, 5.124, 7.764], [2.469, 0.8, 10.281], [8.9, 3.344, 9.87], [1.629, 8.667, 6.592], [8.484, 7.81, 13.975], [6.444, 2.025, 14.347], [2.23, 8.276, 9.697], [7.042, 0.343, 12.424], [1.655, 8.47, 8.218], [7.398, 9.168, 8.68], [1.833, 5.478, 10.937], [8.456, 3.871, 11.328], [7.06, 7.69, 13.215], [3.836, 0.393, 6.449], [2.869, 3.189, 7.679], [1.894, 0.13, 12.837], [0.127, 3.354, 7.983], [5.624, 7.651, 12.516], [7.943, 5.652, 6.4], [7.91, 9.407, 5.58], [1.245, 9.022, 10.739], [6.96, 10.434, 7.76], [2.453, 6.768, 10.187], [5.672, 6.67, 8.044], [6.789, 10.482, 6.139], [5.194, 10.15, 5.899], [3.644, 9.047, 9.682], [5.029, 9.162, 12.421], [5.534, 3.272, 6.806], [7.6, 1.714, 13.21], [0.074, 8.82, 6.104], [6.182, 8.06, 8.74], [6.534, 6.389, 6.713], [7.602, 4.289, 5.528], [2.514, 9.981, 6.197], [3.943, 3.288, 6.45], [5.204, 0.423, 10.332], [9.007, 8.393, 6.306], [5.509, 0.107, 11.874], [3.984, 0.674, 8.055], [2.973, 6.073, 6.618], [8.116, 2.613, 7.431], [3.692, 1.853, 5.695], [5.626, 9.799, 16.92], [1.612, 4.375, 9.775], [9.042, 3.619, 8.279], [3.614, 4.779, 5.796], [7.008, 1.477, 5.495], [5.296, 4.587, 11.506], [8.846, 6.849, 5.753], [2.833, 4.894, 12.057], [0.61, 5.951, 11.898], [8.65, 8.45, 7.904], [5.913, 5.393, 9.012], [3.803, 0.152, 9.556], [9.572, 4.074, 12.465], [10.333, 5.311, 13.196], [4.285, 5.056, 12.684], [6.201, 5.575, 10.598], [7.894, 0.769, 16.222], [4.371, 3.963, 13.889], [7.038, 2.917, 6.265], [7.741, 9.522, 10.152], [1.665, 5.462, 7.369], [0.82, 9.003, 14.946], [0.482, 6.021, 24.498], [1.131, 10.193, 20.319], [7.932, 0.823, 20.417], [8.123, 7.762, 22.49], [5.402, 0.766, 22.685], [6.712, 4.22, 18.767], [8.167, 2.51, 24.444], [9.29, 6.135, 20.803], [0.477, 2.521, 24.504], [5.44, 5.772, 18.87], [0.034, 2.428, 19.022], [7.975, 4.23, 20.331], [3.307, 1.567, 17.008], [0.475, 9.523, 24.505], [6.875, 4.261, 24.071], [7.87, 7.789, 20.41], [9.326, 8.004, 19.004], [1.603, 5.753, 20.071], [4.244, 7.665, 18.868], [4.065, 5.986, 20.84], [8.123, 4.259, 22.486], [8.167, 9.507, 24.45], [5.402, 4.266, 22.681], [1.625, 7.772, 24.076], [0.152, 0.769, 22.688], [0.115, 0.138, 13.763], [2.873, 7.778, 22.489], [9.317, 2.44, 20.825], [6.844, 2.492, 20.608], [8.123, 0.758, 22.492], [5.402, 7.77, 22.683], [6.641, 9.487, 20.531], [2.751, 0.969, 20.285], [0.15, 7.771, 22.689], [4.287, 2.517, 22.971], [6.873, 7.762, 24.074], [9.475, 0.685, 19.005], [1.798, 1.517, 18.372], [1.623, 0.771, 24.079], [8.172, 6.006, 24.445], [9.538, 2.516, 22.973], [4.046, 2.495, 20.846], [5.726, 2.515, 24.498], [2.918, 9.523, 24.449], [0.86, 0.943, 15.536], [3.722, 1.474, 14.955], [2.87, 4.241, 20.412], [10.427, 6.219, 18.964], [2.846, 7.608, 20.328], [6.826, 7.935, 18.496], [2.877, 10.06, 16.678], [5.284, 9.47, 19.006], [2.874, 4.269, 22.485], [2.923, 6.021, 24.44], [2.92, 2.524, 24.447], [9.54, 6.015, 22.972], [9.046, 1.424, 13.75], [9.224, 9.514, 20.867], [10.362, 0.513, 11.566], [9.536, 9.518, 22.976], [6.872, 0.761, 24.076], [3.807, 9.504, 20.689], [5.73, 6.015, 24.495], [4.29, 6.018, 22.967], [6.75, 6.076, 20.431], [0.152, 4.266, 22.687], [4.155, 0.761, 18.832], [6.083, 6.146, 16.854], [1.628, 4.269, 24.074], [4.286, 9.519, 22.974], [5.725, 9.514, 24.502], [2.873, 0.775, 22.492], [9.326, 6.45, 13.753], [1.234, 9.945, 16.264], [1.178, 7.998, 19.278], [0.639, 4.687, 14.47], [10.451, 3.121, 16.968], [0.176, 9.602, 17.586], [7.727, 5.282, 11.016], [4.641, 1.356, 12.53], [6.746, 0.718, 18.714], [6.485, 0.779, 16.971], [5.292, 2.159, 16.994], [2.483, 3.411, 16.411], [8.064, 7.96, 15.546], [1.491, 2.739, 20.431], [0.925, 5.557, 17.239], [0.984, 4.192, 16.211], [8.66, 6.14, 17.503], [8.739, 9.941, 11.579], [7.448, 7.124, 16.998], [4.634, 6.556, 13.235], [10.428, 9.485, 19.347], [9.67, 4.267, 19.129], [5.482, 2.631, 19.13], [4.086, 4.266, 18.821], [4.751, 2.263, 13.97]]}, "structure_after_r2SCAN": {"cell_angstrom": [10.5, 10.5, 30.0], "elements": "O O Si O O Si O O O O Si Si O Si O O Si Si Si O Si O O O Si Si O O O O Si Si O O O O Si O O O O O Si O Si Si O Si O O O O Si O O O O O O O O Si O Si Si Si O O Si O O O O O Hf O O O O O O Hf Hf Hf Hf O Hf Hf O O O O O O O Hf O Hf O O O O O O Hf O Hf Hf O O Hf O Hf O O O O O Hf Hf Hf O O Hf O O O Hf O O O Hf Hf O O Hf O O O O Hf Hf O O O V O O O O O O O V O O O O O V O Mg V O V O Mg O V", "tags": "1001110011011110011100101001010001101000000101000011000101100111111101012112212121111221111122222121122112221122212211111111222211122122121122221111111111111111111111111", "positions_angstrom": [[9.315, 9.139, 13.306], [4.109, 6.675, 7.624], [1.584, 4.051, 8.147], [7.534, 2.896, 12.055], [5.964, 7.136, 11.054], [1.463, 0.041, 11.311], [2.352, 7.379, 5.871], [8.678, 5.124, 7.764], [2.512, 0.798, 10.299], [8.933, 3.359, 9.877], [1.629, 8.667, 6.592], [8.524, 7.899, 14.01], [6.542, 2.12, 14.356], [2.272, 8.28, 9.684], [7.091, 0.42, 12.403], [1.655, 8.47, 8.218], [7.398, 9.168, 8.68], [1.869, 5.5, 10.933], [8.546, 3.934, 11.335], [7.049, 7.77, 13.354], [3.836, 0.393, 6.449], [2.869, 3.189, 7.679], [1.954, 0.08, 12.854], [0.127, 3.354, 7.983], [5.678, 7.717, 12.524], [7.943, 5.652, 6.4], [7.91, 9.407, 5.58], [1.302, 9.015, 10.747], [6.96, 10.434, 7.76], [2.509, 6.771, 10.167], [5.672, 6.67, 8.044], [6.789, 10.482, 6.139], [5.194, 10.15, 5.899], [3.688, 9.054, 9.665], [5.082, 9.223, 12.404], [5.534, 3.272, 6.806], [7.672, 1.77, 13.201], [0.074, 8.82, 6.104], [6.182, 8.06, 8.74], [6.534, 6.389, 6.713], [7.602, 4.289, 5.528], [2.514, 9.981, 6.197], [3.943, 3.288, 6.45], [5.217, 0.492, 10.348], [9.007, 8.393, 6.306], [5.55, 0.175, 11.882], [3.984, 0.674, 8.055], [2.973, 6.073, 6.618], [8.116, 2.613, 7.431], [3.692, 1.853, 5.695], [5.854, 10.315, 17.086], [1.598, 4.399, 9.775], [9.042, 3.619, 8.279], [3.614, 4.779, 5.796], [7.008, 1.477, 5.495], [5.374, 4.66, 11.503], [8.846, 6.849, 5.753], [2.889, 4.872, 12.017], [0.7, 6.035, 11.939], [8.65, 8.45, 7.904], [5.913, 5.393, 9.012], [3.836, 0.162, 9.561], [9.662, 4.165, 12.477], [10.392, 5.418, 13.228], [4.33, 5.127, 12.643], [6.283, 5.629, 10.585], [8.126, 1.321, 16.385], [4.488, 4.077, 13.881], [7.038, 2.917, 6.265], [7.758, 9.538, 10.151], [1.665, 5.462, 7.369], [0.895, 9.231, 15.179], [0.771, 6.518, 24.675], [1.452, 10.633, 20.506], [8.2, 1.316, 20.602], [8.411, 8.259, 22.666], [5.69, 1.264, 22.861], [6.962, 4.693, 18.973], [8.455, 3.007, 24.621], [9.575, 6.614, 20.96], [0.765, 3.018, 24.68], [5.667, 6.22, 19.092], [0.302, 2.898, 19.21], [8.262, 4.728, 20.508], [3.555, 1.998, 17.17], [0.764, 10.02, 24.682], [7.163, 4.758, 24.248], [8.174, 8.281, 20.571], [9.658, 8.472, 19.175], [1.879, 6.248, 20.225], [4.556, 8.158, 19.061], [4.334, 6.472, 21.006], [8.411, 4.756, 22.663], [8.455, 10.004, 24.627], [5.69, 4.764, 22.858], [1.913, 8.269, 24.252], [0.44, 1.266, 22.864], [0.19, 0.174, 13.787], [3.161, 8.275, 22.666], [9.591, 2.957, 21.012], [7.125, 2.985, 20.802], [8.411, 1.255, 22.668], [5.69, 8.267, 22.86], [6.946, 9.982, 20.717], [3.03, 1.454, 20.467], [0.438, 8.268, 22.866], [4.575, 3.014, 23.147], [7.161, 8.259, 24.251], [9.748, 1.179, 19.232], [2.078, 2.031, 18.558], [1.911, 1.268, 24.256], [8.46, 6.503, 24.621], [9.826, 3.013, 23.15], [4.327, 2.985, 21.019], [6.014, 3.012, 24.675], [3.206, 10.02, 24.626], [0.897, 1.222, 15.442], [3.897, 1.711, 15.113], [3.117, 4.721, 20.602], [10.728, 6.669, 19.097], [3.133, 8.122, 20.488], [7.181, 8.532, 18.618], [2.983, 10.542, 16.798], [5.588, 9.965, 19.181], [3.162, 4.766, 22.662], [3.212, 6.519, 24.616], [3.209, 3.022, 24.624], [9.828, 6.512, 23.149], [9.104, 1.436, 13.736], [9.538, 9.984, 21.037], [10.434, 0.538, 11.562], [9.824, 10.015, 23.153], [7.16, 1.259, 24.253], [4.117, 9.989, 20.876], [6.018, 6.512, 24.672], [4.578, 6.515, 23.144], [7.028, 6.596, 20.589], [0.44, 4.763, 22.864], [4.403, 1.213, 18.993], [6.268, 6.637, 17.113], [1.916, 4.766, 24.25], [4.574, 10.016, 23.151], [6.013, 10.012, 24.679], [3.161, 1.273, 22.669], [9.327, 6.521, 13.758], [1.353, 10.362, 16.346], [1.502, 8.481, 19.354], [0.707, 4.902, 14.55], [10.651, 3.478, 17.123], [0.384, 10.182, 17.764], [7.815, 5.333, 10.982], [4.688, 1.386, 12.613], [6.998, 1.246, 18.893], [6.726, 1.296, 17.142], [5.514, 2.647, 17.12], [2.655, 3.769, 16.461], [8.245, 8.187, 15.597], [1.758, 3.212, 20.634], [1.116, 5.917, 17.339], [1.142, 4.538, 16.308], [8.854, 6.61, 17.748], [8.804, 9.988, 11.551], [7.663, 7.575, 17.168], [4.617, 6.645, 13.166], [10.732, 9.942, 19.515], [9.95, 4.742, 19.288], [5.747, 3.106, 19.325], [4.32, 4.725, 19.001], [4.856, 2.382, 13.992]]}, "run_times": ["melt and quench of 2 cells with the learned potential PET-MAD, 64 runs (169 atoms): 4,422 to 5,879 s each on 4 vCPUs (AMD EPYC).", "r²SCAN relaxation, 128 runs (169 atoms): 109 to 1,428 s each on 16 vCPUs (AMD EPYC, Intel Xeon).", "HSE06 single point, 4 runs (169 atoms): 686 to 1,022 s each on 16 vCPUs (AMD EPYC)."]}